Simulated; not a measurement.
{"formula": "SrRuO3", "space_group": "P6_3/mmc", "property": "magnetic ground state among collinear orders", "method": {"name": "r²SCAN", "program": "dft", "known_error": "On oxides and halides that come out as metals without a U in our tests, it told rightly whether a magnet has a net moment or is an antiferromagnet in 25 of 44, and gave moments to 32 of 38 that have no magnetic order. Its competing phases and elements may have used one too. Put on one zero, their energies agreed within 0.13 meV per atom in nine of ten, but about one magnetic run in fifty ended in another state."}, "notes": ["The moments are spins alone, and a site's is that within a sphere whose radius is about 0.4 of its atom's shortest bond. That holds only a third to three quarters of a 4d or 5d ion's spin.", "A label such as O1 counts that element's sites, in the structure's order.", "Without a U, r²SCAN can turn an insulating oxide or halide with moments into a metal.", "r²SCAN can give a metal moments that are too large, or that the real one lacks, and can choose the wrong order."], "caution": "Some of these results are doubtful; see the notes after them.", "structure": {"cell": {"a": 5.584, "c": 9.354}, "sites": [["Sr", "2a", 0, 0, 0], ["Sr", "2c", "1/3", "2/3", 0.25], ["Ru", "4f", "1/3", "2/3", 0.6188], ["O", "6g", 0.5, 0, 0], ["O", "6h", 0.8295, 0.659, 0.25]], "relaxed_in": "r²SCAN", "starting_structure": "a calculated one from the Open Quantum Materials Database"}, "values": {"magnetic_order": "antiferromagnetic", "kind_of_order_is_decided_in_this_method": true, "net_moment_μB_per_formula_unit": 0.0, "site_moments_μB": {"Ru": [0.78, -0.78], "O1": [0.16, -0.16]}, "list_of_orders": [{"order": "the ground state's order (spins opposed in all of the Ru–Ru pairs at 2.42 Å and none at 3.92 Å)", "energy_meV_per_magnetic_atom": -22}, {"order": "parallel spins (0.6 μB on Ru)", "energy_meV_per_magnetic_atom": 0}, {"order": "spins opposed in all of the Ru–Ru pairs at 2.42 Å and 1/3 at 3.92 Å", "energy_meV_per_magnetic_atom": 15.4}, {"order": "spins opposed in none of the Ru–Ru pairs at 2.42 Å and 1/3 at 3.92 Å (0.6 μB on Ru)", "energy_meV_per_magnetic_atom": 27}, {"order": "spins opposed in none of the Ru–Ru pairs at 2.42 Å and all at 3.92 Å (0.3 μB on Ru)", "energy_meV_per_magnetic_atom": 97}]}, "measured": ["Measured on SrRuO3 (Pnma): net moment 0.324 μB/atom (roughly, extrapolated to 0 K, by SQUID magnetometry, on a single crystal).", "Measured on SrRuO3 (Pnma): saturation moment per atom 0.32 μB.", "Measured on SrRuO3 (orthorhombic perovskite, Pnma): saturation moment per atom 0.32 μB (single crystal, magnetization)."], "ground_state": {"method": "r²SCAN", "program": "dft", "energy_above_hull_meV_per_atom": 44}, "notes_on_the_results": {"notes": ["By their coarse meshes of k-points, the list's energies can be several meV off.", "The crystal lies 44 meV per atom above another structure of this formula, one from the Materials Project in space group Pnma.", "Spins are opposed in all of the Ru–Ru pairs at 2.45 Å. The spins form (001) layers 2.2 to 2.5 Å apart, two up and two down. The pairs that O bridges at over 140° are Ru–O–Ru at 3.92 Å (180°), all parallel.", "This is the lowest state found from ten collinear starts. The list's distances and energies, per Ru, are from rougher runs with fewer k-points, on the structure relaxed from parallel spins. With the two compared states relaxed and with the full k-points, this state lies 28 meV per Ru below parallel spins. The list leaves out further states, from +48 up.", "The ground state leaves out spin–orbit coupling, which is strong on Ru, and can change or remove the moments, and with them the order and any gap."]}}